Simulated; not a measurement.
{"property": "binding of a point defect to a dislocation", "host": "SiC", "host_structure": "4H", "dislocation": "basal 30° Shockley partial", "burgers_vector": "1/3⟨1-100⟩, 1.78 Å long", "line": "⟨11-20⟩", "glide_plane": "(0001)", "core": "C core", "form": "glide set, with its core atoms paired along the line", "defect": "As in place of Si", "series": ["Substitutes for Si, and its vacancy, at the basal 30° Shockley partial (C core) in 4H-SiC, by defect", "As in place of Si at the dislocations of 4H-SiC, by dislocation"], "definition": "The defect's energy in the perfect crystal less that at its best place found at the core, each over the same cell without it, so that a positive value means attraction. The defect is defined by the atoms added and removed, and may take any shape. The main value has the Fermi level at the middle of each method's own gap, and on each side the charge that HSE06 makes stable there, among those found. The cores' own bands keep their filling.", "cell": "A periodic cell of 896 atoms, 12.3 Å long along the line, has two straight dislocations of opposite sign, joined by a ribbon of single Shockley stacking fault. Each lies 17 Å from the nearest other, and the cell was strained to cancel its mean stress, except along the line. The two cores are chemically unlike. One dislocation takes the defect.", "method": "Plane-wave PAW DFT in our DFT code, at 0 K, with no vibrations or spin–orbit coupling. Every run has a cutoff of 330 eV (the middle of its fade, and below the program's default for many elements) and Gaussian smearing of 0.01 eV. r²SCAN relaxed the structures, at its own lattice. The values in HSE06 and a dielectric-dependent r²SCAN hybrid (15.1% exact exchange, which is 1/ε∞ in r²SCAN) are single points on those. Each supercell's energy follows our DFT code's search for lower electronic states, magnetic ones included. The reference is a perfect supercell of 896 atoms with the same length along the line. Forces are under 0.02 eV/Å, at the k-point (¼, ¼, ¼). Charged cells have Kumagai and Oba's correction, with r²SCAN's static permittivity (a mean of 10.0), and the two cells are aligned by the potential at the atoms farthest from the cores. A charge counts only where our own test finds its carriers bound to the defect, and not spread through the cell or along a core. A carrier that only a hybrid's own relaxation would trap is missed.", "search": "At the core the learned potential PET-MAD made 68 relaxations, from unlike sites and from random leaps. At each charge of the main search another learned potential relaxed 48 starts. DFT relaxed 23 structures: the lowest of those and some sites picked for their strain or bonding, and at other charges its own lowest and some with a bond opened. The perfect crystal was searched likewise, with 6 in DFT.", "known_errors": "This kind of calculation missed its small check against measurements. In Si, r²SCAN binds neutral O 44% and neutral B 90% more strongly than measured, and neutral Au 53% more weakly, though measurements average over sites. A weaker check of sites, mostly against images of nitride alloys, passed with 9 of 10: in eight cases in GaN, AlN and diamond (four from one experiment) r²SCAN puts the solute on the observed side of the core, as its size alone would, and in GaN it picks the dislocation that gathers more Al, but not the one that gathers more Mg. Binding energies in other hosts, and the charge levels, are unchecked. In 15 repeats, a cell with 1.8 times the atoms changed r²SCAN's binding by 0.025 eV (3%) on average, and by up to 0.08 eV (20%) for a charged dopant in GaAs. In 5, a longer line changed it by 0.016 eV (1%) on average. In 29 random cases, two searches from different seeds, one twice as wide and neither with exchanges of atoms, gave main values within 0.05 eV in 25. For a vacancy and an interstitial in SiC they differed by 0.6 and 0.7 eV (19 and 66%). In 6 cases the energy at some charge differed by over 0.1 eV, so the other charges and the levels are less sure. On 67 bindings in 14 semiconductors, r²SCAN in VASP differed by 0.024 eV (2%) on average, and at most by 0.18 eV (43%), for Cu in InP. That leaves out five in which VASP ended in another spin state, and those in which it gave no value. In 58 tests of r²SCAN, PBEsol and RPBE on small cells, these settings gave forces within 0.5% of those at 600 eV with the default cores.", "charge": {"at_the_core": 1, "in_the_perfect_crystal": 1}, "binding_energy_eV": {"r²SCAN": 0.22, "HSE06": 0.23, "dielectric-dependent r²SCAN hybrid": 0.22}, "agreement": "All find attraction. They span 0.01 eV, or 4% of their mean size.", "by_charge": {"+1": {"r²SCAN at the core": "4 C at 1.87–1.96 Å, 0.0 μB", "r²SCAN in the perfect crystal": "4 C at 1.92 Å, 0.0 μB", "binding_eV": {"r²SCAN": 0.22, "HSE06": 0.23}}, "0": {"r²SCAN at the core": "4 C at 1.80–1.98 Å, 1.0 μB", "r²SCAN in the perfect crystal": "leaves electrons in a band"}, "−1": {"r²SCAN at the core": "4 C at 1.81–1.98 Å, 0.0 μB", "r²SCAN in the perfect crystal": "leaves electrons in a band"}, "−3": {"r²SCAN at the core": "leaves electrons in a band", "r²SCAN in the perfect crystal": "not calculated"}}, "charge_levels": {"about": "Transitions between the charges that count, in eV above the perfect crystal's valence edge, so with no shallow, hydrogen-like ones. HSE06 has only the charges that r²SCAN makes stable, or nearly so, in or near its gap, at the core or in the crystal. The core's are given only within the window in which the clean core stays neutral, as judged by the clean array's bands and by opening a bond to trap two carriers. Here it's narrowed by a deeper trap, which separate runs found by relaxing a guest's charged form without the guest.", "r²SCAN": {"crystal's_gap": 2.61, "in_the_perfect_crystal": "none found", "window": [0.44, 1.7], "at_the_core": {"+1/0": 1.25, "0/−1": 1.48}, "binding_eV_with_the_Fermi_level_at_the_window's_ends": [0.22, 0.89]}, "HSE06": {"crystal's_gap": 3.14, "in_the_perfect_crystal": "none found", "window": [0.46, 2.39], "at_the_core": {"+1/−1": 1.89}, "binding_eV_with_the_Fermi_level_at_the_window's_ends": [0.23, 1.22]}}, "by_place": {"about": "r²SCAN's binding at each unlike place that it relaxed, with the charge +1 there and in the perfect crystal. The crystal has hexagonal and cubic sites, and the reference is the lower, so a place of the other sort includes their difference.", "columns": ["x from the core's middle (Å)", "y", "the clean site's volume (% over the crystal's)", "nearest atoms", "binding (eV)"], "rows": [[-1.7, 0.3, -1.4, "4 C at 1.87–1.96 Å", 0.22], [1.5, 0.3, 11.6, "4 C at 1.95–2.03 Å", 0.19], [-1.6, 0.3, 9.1, "4 C at 1.94–2.01 Å", 0.19], [1.6, 0.3, 1.2, "4 C at 1.88–1.97 Å", 0.18], [-4.3, 0.3, -3.1, "4 C at 1.85–1.94 Å", 0.12], [-8.5, 7.9, -0.7, "4 C at 1.92–1.93 Å", 0.01, "between the dislocations"], [-1.1, 0.3, -1.4, "4 C at 1.85–2.05 Å", -1.4]]}, "structures_in_r²SCAN": {"about": "Of the main states. Atoms are given in Å from the guest, with z along the line, and at the core y normal to (0001). The crystal's nearest neighbours are 1.89 Å apart. A Löwdin charge depends on its basis, and suits only a comparison of the two places.", "clean_core": {"period_ang": 6.16, "in_6.16_ang_of_line": {"rings_of_3_4_5_or_7_atoms": {"5": 3}, "atoms_without_their_four_usual_neighbours": {"C bonded to 1 C and 3 Si": 2}}, "shortest_and_longest_bonds_ang": {"Si–C": [1.81, 1.98], "C–C": [1.74, 1.74]}, "least_and_greatest_bond_angle_deg": [89, 128]}, "at_the_core": {"ang_from_the_core's_middle": 1.7, "side": "level with its middle", "clean_site's_Voronoi_volume_percent_over_the_crystal's": -1.4, "clean_site's_neighbours": {"C": 4}, "electron's_potential_energy_at_the_clean_site_over_the_far_atoms'_eV": 0.26, "nearest_atoms": "4 C at 1.87–1.96 Å", "ang_off_its_site": 0.02, "host_atoms_that_moved_over_0.3_bonds": 0, "Lowdin_charge_e": 1.18, "moment_added_to_the_cell_muB": 0.0, "charge_correction_eV": 0.07, "atoms": ["As 0.00 0.00 0.00", "C 1.66 -0.79 0.37", "C -0.98 -0.64 1.50", "C 0.22 1.91 0.25", "C -0.79 -0.65 -1.67", "C 1.66 -0.79 2.08", "Si 0.09 -0.02 2.95", "Si -1.58 2.56 0.19", "Si 1.21 2.48 -1.23", "Si -2.60 0.03 -1.56", "Si -0.99 -2.55 1.38", "Si -2.68 0.04 1.54", "Si 1.65 -2.62 -0.23", "C -0.11 -3.18 -0.18", "Si -0.93 -2.56 -1.72", "Si 0.09 -0.01 -3.26", "Si 3.23 0.00 -0.54", "Si 1.23 2.48 1.89", "C 0.26 1.84 -2.84"]}, "in_the_perfect_crystal": {"nearest_atoms": "4 C at 1.92 Å", "ang_off_its_site": 0.01, "host_atoms_that_moved_over_0.3_bonds": 0, "Lowdin_charge_e": 1.2, "moment_added_to_the_cell_muB": 0.0, "charge_correction_eV": 0.07, "atoms": ["As 0.00 0.00 0.00", "C -1.81 -0.64 0.00", "C 0.91 -0.64 1.57", "C 0.91 -0.64 -1.57", "C 0.00 1.92 0.00", "Si -0.01 0.00 3.11", "Si -0.01 0.00 -3.11", "Si -2.69 0.00 1.56", "Si 2.70 0.00 1.54", "Si -2.69 0.00 -1.56", "Si 2.70 0.00 -1.54", "Si -0.90 2.53 1.56", "Si -0.90 2.53 -1.56", "Si 1.81 2.53 0.00", "Si 0.89 -2.56 1.55", "Si 0.89 -2.56 -1.55", "Si -1.79 -2.56 0.00", "C 0.00 -3.15 0.00"]}}, "run_times": ["r²SCAN relaxation of the host alone in the dipole's cell, with a search for lower electronic states, in our DFT code (896 atoms): 552 s on 32 vCPUs (AMD EPYC).", "a search of a defect's sites and shapes, with the learned potential PET-MAD, 2 runs (896 atoms): 202 to 223 s each on 16 vCPUs (Intel Xeon).", "r²SCAN relaxation of the defect in the dipole's cell, with a search for lower electronic states, in our DFT code, 23 runs (896 atoms): 33 to 249 s each on one H100.", "relaxations with a learned potential, and not DFT, 7 runs (896 atoms): 7 to 26 s each on one shared H100.", "r²SCAN relaxation of the host after the guest has left, in the dipole's cell, with a search for lower electronic states, in our DFT code, 3 runs (896 atoms): 37 to 40 s each on one H100.", "HSE06 single point of the defect in the dipole's cell, with a search for lower electronic states, in our DFT code, 3 runs (896 atoms): 71 to 76 s each on one H100.", "HSE06 single point of the host alone in the dipole's cell, with a search for lower electronic states, in our DFT code (896 atoms): 57 s on one H200.", "r²SCAN relaxation of carriers that the clean core traps, in the dipole's cell, with a search for lower electronic states, in our DFT code, 2 runs (896 atoms): 652 to 792 s each on 32 vCPUs (AMD EPYC).", "HSE06 single point of carriers that the clean core traps, in the dipole's cell, with a search for lower electronic states, in our DFT code (896 atoms): 57 s on one H200.", "dielectric-dependent r²SCAN hybrid single point of the defect in the dipole's cell, with a search for lower electronic states, in our DFT code (896 atoms): 93 s on one H100.", "dielectric-dependent r²SCAN hybrid single point of the host alone in the dipole's cell, with a search for lower electronic states, in our DFT code (896 atoms): 78 s on one H200.", "r²SCAN relaxation of the host alone in the perfect supercell, with a search for lower electronic states, in our DFT code (896 atoms): 455 s on 32 vCPUs (AMD EPYC).", "r²SCAN relaxation of the defect in the perfect supercell, with a search for lower electronic states, in our DFT code, 6 runs (896 atoms): 33 to 72 s each on one H100.", "HSE06 single point of the defect in the perfect supercell, with a search for lower electronic states, in our DFT code (896 atoms): 75 s on one H100.", "HSE06 single point of the host alone in the perfect supercell, with a search for lower electronic states, in our DFT code (896 atoms): 61 s on one H200.", "dielectric-dependent r²SCAN hybrid single point of the defect in the perfect supercell, with a search for lower electronic states, in our DFT code (896 atoms): 92 s on one H100.", "dielectric-dependent r²SCAN hybrid single point of the host alone in the perfect supercell, with a search for lower electronic states, in our DFT code (896 atoms): 88 s on one H100."]}